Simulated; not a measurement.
{"formula": "Dy2Be2GeO7", "space_group": "P-42_1m", "property": "electronic permittivity and Born charges", "method": {"name": "HSE06 perturbation theory, with the ions held, on the structure from r²SCAN", "program": "our DFT code", "known_error": "In our tests of HSE06 on 19 crystals without moments, the electronic permittivity was typically 2% from the measured one, and at worst 35% too low, but no tested crystal had 4f in the core."}, "notes": ["The indices and the reflectance, at normal incidence, hold well below the gap and above the vibrations, and the polarisability is by Clausius and Mossotti's relation. A single permittivity is a mean over directions, and the single index and the reflectance follow from the mean electronic permittivity. The principal indices are listed lowest first, and the birefringence is their spread.", "Tensors have x along a and y in the plane of a and b, and a Born tensor is that of the atom at its site's listed position, with a row for each direction of the field. An element's sites are numbered in the structure's order.", "The structure's stability wasn't tested in HSE06.", "The remaining notes are on the crystal's structure and ground state.", "Dy is calculated as trivalent, with its 4f electrons held in the core, so their moment and levels are left out. Its PAW file is pslibrary's, regenerated with an added f projector that was set by agreement with VASP.", "The gap in r²SCAN is usually too narrow, but the 4f levels that are left out, above all Pr's and Tb's, can really lie inside a wide gap, and make the real one narrower still."], "caution": "Some of these results are doubtful; see the notes after them.", "structure": {"cell": {"a": 7.382, "c": 4.777}, "sites": [["Dy", "4e", 0.1582, 0.6582, 0.4945], ["Be", "4e", 0.3648, 0.8648, 0.0479], ["Ge", "2a", 0, 0, 0], ["O", "2c", 0, 0.5, 0.8145], ["O", "4e", 0.3578, 0.8578, 0.7177], ["O", "8f", 0.0811, 0.1712, 0.7832]], "relaxed_in": "r²SCAN", "starting_structure": "a measured one from the Crystallography Open Database"}, "values": {"electronic_permittivity": 3.42, "refractive_index": 1.85, "principal_refractive_indices": [1.824, 1.861, 1.861], "birefringence": 0.037, "reflectance_below_the_gap": 0.089, "electronic_polarisability_Å3_per_formula_unit": 13.9, "electronic_permittivity_tensor": [[3.46, 0, 0], [0, 3.46, 0], [0, 0, 3.33]], "born_charges_e": [{"site": "Dy", "mean": 3.76, "tensor": [[3.89, 0.34, -0.09], [0.34, 3.89, -0.09], [-0.29, -0.29, 3.5]]}, {"site": "Be", "mean": 1.79, "tensor": [[1.69, -0.04, -0.03], [-0.04, 1.69, -0.03], [0.13, 0.13, 2.0]]}, {"site": "Ge", "mean": 3.4, "tensor": [[3.42, 0.1, 0], [-0.1, 3.42, 0], [0, 0, 3.36]]}, {"site": "O1", "mean": -2.14, "tensor": [[-2.13, 0.05, 0], [0.05, -2.13, 0], [0, 0, -2.15]]}, {"site": "O2", "mean": -2.19, "tensor": [[-2.15, -0.22, 0.01], [-0.22, -2.15, 0.01], [0, 0, -2.28]]}, {"site": "O3", "mean": -2.0, "tensor": [[-1.96, -0.19, 0.26], [-0.12, -2.12, 0.19], [0.23, 0.25, -1.92]]}]}, "ground_state": {"method": "r²SCAN", "program": "our DFT code", "energy_above_hull_meV_per_atom": 0, "magnetic_order_without_4f_moments": "none"}, "notes_on_the_results": {"notes": ["The field's k-mesh was a little too coarse. So HSE06's response is corrected by two thirds of the change that r²SCAN shows from that mesh to a converged one, since HSE06's electronic permittivity changed by about that share in our tests. Uncorrected, the mean electronic permittivity is 3.39."]}, "run_times": {"this_property": ["Our DFT code, HSE06 single point (24 atoms, 8 k-points): 35 s on 16 vCPUs (AMD EPYC).", "Our DFT code, HSE06 DFPT permittivity and Born charges with their ground state (24 atoms, 8 k-points): 4.4 min on 16 vCPUs (AMD EPYC).", "Our DFT code, r²SCAN DFPT permittivity and Born charges with their ground state (24 atoms, 8 k-points): 67 s on 4 vCPUs (AMD EPYC).", "Our DFT code, r²SCAN DFPT permittivity and Born charges with their ground state (24 atoms, 45 k-points, 96-point k-mesh for the field's response in a reduced basis): 92 s on 16 vCPUs (AMD EPYC).", "Together these used 1.8 vCPU-hours."]}}